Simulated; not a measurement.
{"formula": "TaIrSe4", "space_group": "Pmn2_1", "property": "refractive index and optical absorption", "method": {"name": "r²SCAN+rVV10 by independent particles, moved to HSE06's gap, without excitons, local fields, phonons or spin–orbit coupling", "program": "dft", "known_error": "In our tests on 54 crystals with direct gaps over 1.2 eV, it missed the refractive index measured below the gap by 3% on average, while Abbe numbers were about a quarter too high, and absorption near the edge was often only half the measured."}, "notes": ["Local fields would lower the index and the absorption most for light polarised perpendicular to its layers. In our tests on four layered semiconductors, that index less the one within the layers was 0.2 to 0.6 too high, so a large birefringence may be half the real one, and a small one many times too small or of the wrong sign. If p, d or f levels of Ir form a band edge, spin–orbit coupling mixes them, which can brighten a weak or forbidden transition, though not one that parity forbids.", "The onsets share the error of HSE06's gap. In our tests on nine compounds of Pd, Pt or Ir without moments, none an oxide, fluoride or chloride, HSE06 missed the measured gap by 0.3 eV on average, either way."], "caution": "Some of these results are doubtful; see the notes after them.", "structure": {"cell": {"a": 3.6, "b": 11.702, "c": 12.495}, "sites": [["Ir", "2a", 0, 0.0337, 0], ["Ir", "2a", 0, 0.2483, 0.4945], ["Ta", "2a", 0, 0.5509, 1.0028], ["Ta", "2a", 0, 0.7644, 0.4941], ["Se", "2a", 0, 0.062, 0.3943], ["Se", "2a", 0, 0.1839, 0.856], ["Se", "2a", 0, 0.3467, 0.1079], ["Se", "2a", 0, 0.3966, 0.6408], ["Se", "2a", 0, 0.5605, 0.3904], ["Se", "2a", 0, 0.6961, 0.8612], ["Se", "2a", 0, 0.8476, 0.0996], ["Se", "2a", 0, 0.9121, 0.6337]], "relaxed_in": "r²SCAN+rVV10", "starting_structure": "a guess, made by putting other elements into another crystal's structure, and relaxing or resizing it with learned potentials"}, "values": {"refractive_index_at_long_wavelengths": 3.74, "electronic_permittivity": 14.0, "refractive_index_at_589_nm": 3.76, "refractive_index_at_589_nm_by_polarisation": {"along a": 3.8, "along b": 3.84, "along c": 3.64}, "birefringence_at_long_wavelengths": 1.193, "birefringence_at_589_nm": 0.2, "abbe_number": null, "onset_of_direct_absorption_at_1_per_μm_eV": 0.76, "onset_above_band_gap_eV": 0.05, "onset_of_direct_absorption_at_10_per_μm_eV": 1.04, "direct_absorption_at_589_nm_per_μm": 11, "efficiency_of_an_ideal_solar_cell_0.5_μm_thick_by_direct_absorption_percent": 22.9}, "ground_state": {"method": "r²SCAN+rVV10", "program": "dft", "energy_above_hull_meV_per_atom": 0, "magnetic_order": "none"}, "notes_on_the_results": {"notes": ["Every transition is moved up by 0.36 eV, which makes the least direct gap 0.74 eV, as in HSE06. The band gap in HSE06 is 0.71 eV, and without phonons nothing is absorbed between the two.", "The transition across r²SCAN+rVV10's least direct gap, at Γ, is weak: its Kane energy 2|p|²/m is 0.02 eV, as a mean over polarisations (0.00 along a, 0.04 along b and 0.03 along c). Several states lie at each end, and the Kane energy is summed over those at one end. The first transition at that point whose mean Kane energy is 1 eV or more lies 0.27 eV higher.", "The polarisations' onsets lie close together: their spread, from where one reaches 1 per μm to where all do, is 0.04 eV.", "Up to 8 eV, the mean ε₂, smoothed by 0.1 eV, has peaks of 9.7 at 1.2 eV, 13 at 4.1 eV and 8.8 at 6.5 eV.", "Light of 589 nm lies above the direct gap, so the index there is the real part of a complex one, which we haven't tested and which can change fast with the wavelength. The mean index rises by 0.2739 from 656 to 486 nm, for an Abbe number of 10.1, which doesn't count, since the crystal absorbs at or near those wavelengths.", "Sunlight (AM1.5G) offers 59.9 mA/cm² above the band gap of 0.71 eV, of which a film 500 nm thick on a mirror, with no reflection at its front, absorbs 56.9. With only the radiative loss of a perfect absorber with that gap, a film's efficiency would be 22.9%.", "Spin–orbit coupling, which is left out, narrows the least direct gap by 0.14 eV, and may move the onsets by as much.", "The remaining notes are on the crystal's structure and ground state.", "The ground state's band edges weren't searched for again with spin–orbit coupling, so its gap with that may be too wide.", "In r²SCAN+rVV10, a gap as narrow as this crystal's is often half the real one, or less."]}, "run_times": {"this_property": ["HSE06 single point with band energies (24 atoms, 32 k-points, bands at 1 k-point): 65 s on 32 vCPUs (AMD EPYC).", "HSE06 single point (24 atoms, 32 k-points): 55 s on 32 vCPUs (AMD EPYC).", "r²SCAN+rVV10 single point with independent-particle optics (24 atoms, 56 k-points, 28-point k-mesh for the optics, 327 bands, k·p interpolation between the k-points): 78 s on 16 vCPUs (AMD EPYC).", "r²SCAN+rVV10 single point with independent-particle optics (24 atoms, 56 k-points, 1 k-point for the optics, 70 empty bands): 79 s on 16 vCPUs (AMD EPYC).", "Together these used 1.8 vCPU-hours."]}}